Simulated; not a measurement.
{"formula": "MgInGaO4", "space_group": "R3m", "property": "relaxed structure and formation energy", "method": {"name": "r²SCAN", "program": "dft", "known_error": "On oxides and halides in our tests, it missed measured formation enthalpies by 0.07 eV per atom and volumes by 1% on average. Its competing phases and elements may have used any of our builds. Put on one zero, their energies agreed within 0.13 meV per atom in nine of ten, but about one magnetic run in fifty ended in another state."}, "notes": ["A learned potential took the relaxation's first steps, and DFT finished it. No distortion of lower symmetry was looked for, except any that an order of spins or orbitals brings, so the crystal may be unstable against one.", "The hull is built from a list of measured and predicted phases of these elements, in the same method. Most of those were relaxed by a learned potential and then loosely by DFT, which in a few left the potential's cell as it was.", "A label such as O1 counts that element's sites, in the structure's order.", "The formation energy is relative to hcp Mg, tetragonal In, α-Ga and O₂ molecules.", "Our list of phases has no other structure of this formula, so none was compared.", "The gap in r²SCAN is typically 20 to 30% too narrow, by our tests."], "values": {"formation_energy_eV_per_atom": -2.252, "energy_above_hull_meV_per_atom": 30, "cohesive_energy_eV_per_atom": 4.87, "band_gap_eV": 2.76, "gap_is_direct": false, "least_direct_gap_eV": 2.89, "density_g_per_cm3": 5.58, "volume_Å3_per_atom": 11.61, "magnetic_order": "none", "dimensions_of_bonding": 3, "is_polar": true, "nearest_neighbours_Å": {"Ga–O": 1.92, "Mg–O": 1.98, "In–O": 2.19}, "neighbours": {"Mg": "5 O (3 at 1.98, 1 at 1.99 and 1 at 2.32 Å) [distorted MgO₅ trigonal bipyramid]", "In": "6 O (3 at 2.19 and 3 at 2.21 Å) [InO₆ octahedron, angles 81 to 99°]", "Ga": "5 O (1 at 1.92, 3 at 1.93 and 1 at 1.95 Å) [GaO₅ trigonal bipyramid]", "O1": "3 Ga at 1.93 Å and 1 Mg at 2.32 Å", "O2": "1 Ga at 1.95 Å and 3 Mg at 1.98 Å", "O3": "1 Ga at 1.92 Å and 3 In at 2.21 Å", "O4": "1 Mg at 1.99 Å and 3 In at 2.19 Å"}, "shortest_distances_of_other_pairs_Å": {"Mg–Ga": 3.07, "Mg–Mg": 3.34, "In–In": 3.34, "Ga–Ga": 3.34, "In–Ga": 3.57, "Mg–In": 3.59}, "lowest_mixture_of_other_formulas": [{"formula": "MgGa2O4", "space_group": "P4_122", "share_of_atoms": 0.5, "formation_energy_eV_per_atom": -2.393, "structure_is_from": "OQMD"}, {"formula": "In2O3", "space_group": "Ia-3", "share_of_atoms": 0.357, "formation_energy_eV_per_atom": -1.851, "structure_is_from": "the Materials Project"}, {"formula": "MgO", "space_group": "Fm-3m", "share_of_atoms": 0.143, "formation_energy_eV_per_atom": -2.973, "structure_is_from": "the Materials Project"}], "energy_above_that_mixture_meV_per_atom": 30}, "structure": {"cell": {"a": 3.337, "c": 25.276}, "sites": [["Mg", "3a", 0, 0, 0], ["In", "3a", 0, 0, 0.2136], ["Ga", "3a", 0, 0, 0.4279], ["O", "3a", 0, 0, 0.0917], ["O", "3a", 0, 0, 0.3507], ["O", "3a", 0, 0, 0.504], ["O", "3a", 0, 0, 0.9212]], "relaxed_in": "r²SCAN", "before_relaxation": {"source": "a calculated one, made by putting other elements into a structure from the Materials Project or the Crystallography Open Database and relaxing it with the learned potential PET-OMat", "space_group": "R3m", "cell": {"a": 3.388, "c": 25.561}, "sites": [["Mg", "3a", 0, 0, 0], ["In", "3a", 0, 0, 0.2135], ["Ga", "3a", 0, 0, 0.4276], ["O", "3a", 0, 0, 0.0909], ["O", "3a", 0, 0, 0.3501], ["O", "3a", 0, 0, 0.5039], ["O", "3a", 0, 0, 0.9209]]}}, "notes_on_the_results": {"notes": ["Through its 5 O, Mg shares edges with 3 Ga, and corners with 6 Mg (Mg–O–Mg 115°) and 3 In. Through its 6 O, In shares edges with 6 In, and corners with 3 Mg and 3 Ga. Through its 5 O, Ga shares edges with 3 Mg, and corners with 3 In and 6 Ga (Ga–O–Ga 120°).", "No moments survive from a start with parallel spins.", "The band gap is indirect, from a point near k = (0.12, 0.12, 0) to Γ. The least direct gap lies at Γ. Here k is in the reciprocal axes of the conventional cell."]}, "run_times": {"relaxation_and_ground_state": ["r²SCAN single point, 2 runs (7 atoms): 5 s (578 k-points) and 15 s (121 k-points, spin-polarised) on 4 vCPUs (AMD EPYC).", "r²SCAN relaxation (7 atoms, 121 k-points, 5 steps): 19 s on 4 vCPUs (AMD EPYC 7R43).", "r²SCAN single point with band energies, 2 runs (7 atoms, 121 k-points): 8 s (bands at 32 k-points) and 12 s (bands at 95 k-points) on 4 vCPUs (AMD EPYC).", "Together these used 3.9 vCPU-minutes."]}}